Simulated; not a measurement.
{"formula": "TaNi2Pt8", "space_group": "C2/m", "property": "orbital make-up of the electronic states", "method": {"name": "r²SCAN, with Löwdin's projections of the states", "program": "our DFT code", "known_error": "In our tests on 61 crystals, our DFT code and VASP agreed within 0.05 eV on a centre and 1 point on a share nine times in ten, but another choice of orbitals often changes a share by 10 to 60% of itself, and typically moves a centre by 0.1 eV, or by 0.3 for an early metal's d and 0.7 for a metal's p."}, "notes": ["Our DFT code projects the states on free atoms' orbitals, made orthogonal by Löwdin's method, and our own script averages over energy, so counts and shares are approximate.", "A shell's centre is the mean energy of the middle 80% of its filled states, over all its element's atoms, and its marks are the means around their 10% and 90% points. Its count includes its share of the bonds, so a formally empty shell has one too.", "Energies are from the Fermi level, and states are counted down to −12 eV, or −17 for Ta 5d. A shell may have gaps between its marks, so its centre is a mean and needn't be a level. Weight in a distant band can pull a mark far out, and the centre too.", "Densities of states are of both spins, and are converged to about 5%, except beside narrow peaks and in dips. Those at the Fermi level are averaged over about 0.1 eV, so beside a steep edge they take in its tail.", "The rest of the states lies in shells that aren't named, such as most elements' outer s, or in no orbital, as between the atoms. Most metals' empty p shells aren't projected on, so their neighbours' counts and shares take in part of that weight.", "These states are calculated without spin–orbit coupling, which would split Pt 5d and Ta 5d.", "The remaining notes are on the crystal's structure and ground state.", "r²SCAN can give a metal moments that are too large, or that the real one lacks, and can choose the wrong order."], "caution": "The crystal's structure or ground state is in some doubt; see the notes after the results.", "values": {"filled_shells": {"Ta 5d": {"electrons_per_atom": 3.8, "centre_eV": -3.99, "lower_mark_eV": -6.7, "upper_mark_eV": -1.0}, "Ni 3d": {"electrons_per_atom": 8.7, "centre_eV": -2.02, "lower_mark_eV": -4.1, "upper_mark_eV": -0.6}, "Pt 5d": {"electrons_per_atom": 9.0, "centre_eV": -3.68, "lower_mark_eV": -6.2, "upper_mark_eV": -1.0}}, "states_at_the_fermi_level_per_eV_per_atom": 0.92, "mean_states_per_eV_per_atom_in_ranges_from_the_fermi_level": {"−1.5 to 0 eV": 1.17, "−0.3 to 0 eV": 0.93, "0 to 0.3 eV": 0.85, "0 to 1.5 eV": 0.57}, "shares_at_the_fermi_level_percent": {"Pt 5d": 58, "Ni 3d": 26, "Ta 5d": 6, "the rest": 10}, "states_at_the_fermi_level_per_eV_per_atom_of_its_element": {"Ta 5d": 0.62, "Ni 3d": 1.31, "Pt 5d": 0.73}}, "structure": {"cell": {"a": 13.942, "b": 3.924, "c": 6.186, "beta": 106.5}, "sites": [["Ta", "2a", 0, 0, 0], ["Ni", "4i", 0.2773, 0, 0.3663], ["Pt", "4i", 0.0996, 0, 0.4502], ["Pt", "4i", 0.1826, 0, 0.9192], ["Pt", "4i", 0.3625, 0, 0.8129], ["Pt", "4i", 0.4528, 0, 0.2745]], "relaxed_in": "r²SCAN", "starting_structure": "a calculated one from the Alexandria database"}, "ground_state": {"method": "r²SCAN", "program": "our DFT code", "energy_above_hull_meV_per_atom": 48, "magnetic_order": "ferromagnetic", "kind_of_order_is_decided_in_this_method": false}, "notes_on_the_results": {"notes": ["Within 1.5 eV of the Fermi level the density of states, per eV and atom and averaged over about 0.1 eV, is highest (1.49) at the lower end of that range. Within 1.5 eV of the Fermi level it is lowest (0.34) at the upper end of that range.", "The remaining notes are on the crystal's structure and ground state.", "The magnetic order is undecided, since the lowest states are too close to rank with confidence."]}, "run_times": {"this_property": ["Our DFT code, r²SCAN single point with density of states (11 atoms, 600 k-points, 3,179-point k-mesh for the density of states, spin-polarised): 4.0 min on 16 vCPUs (AMD EPYC)."]}}